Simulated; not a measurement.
{"formula": "K2AgCr2O8·2H2O", "space_group": "P-1", "property": "relaxed structure and formation energy", "method": {"name": "r²SCAN", "program": "dft", "known_error": "On oxides and halides in our tests, it missed measured formation enthalpies by 0.07 eV per atom and volumes by 1% on average. Its competing phases and elements may have used any of our builds. Put on one zero, their energies agreed within 0.13 meV per atom in nine of ten, but about one magnetic run in fifty ended in another state."}, "notes": ["The hull is built from a list of measured and predicted phases of these elements, in the same method. Most of those were relaxed by a learned potential and then loosely by DFT, which in a few left the potential's cell as it was.", "In our tests the cohesive energies of 22 transition metals missed by 0.4 eV per atom on average, and a compound carries its elements' errors in proportion.", "The formation energy leaves out zero-point energy, which matters with so much hydrogen.", "A label such as O1 counts that element's sites, in the structure's order.", "Our list of phases has no other structure of this formula, so none was compared.", "Its gap is called direct or indirect in the zone of the magnetic cell, which is twice as large as the crystal's primitive cell and folds its bands.", "r²SCAN can choose the wrong magnetic order, or give one to a crystal that really has none."], "caution": "Some of these results are doubtful; see the notes after them.", "structure": {"cell": {"a": 6.056, "b": 6.191, "c": 7.438, "alpha": 109.07, "beta": 95.82, "gamma": 108}, "sites": [["K", "2i", 0.3596, 0.7001, 0.2396], ["Ag", "1a", 0, 0, 0], ["Cr", "2i", 0.3007, 0.6533, 0.756], ["O", "2i", 0.0752, 0.9743, 0.2829], ["O", "2i", 0.084, 0.682, 0.8767], ["O", "2i", 0.2263, 0.3598, 0.6176], ["O", "2i", 0.337, 0.8187, 0.6255], ["O", "2i", 0.4522, 0.2652, 0.0864], ["H", "2i", 0.0566, 0.1439, 0.6902], ["H", "2i", 0.1233, 0.1331, 0.3944]], "relaxed_in": "r²SCAN", "before_relaxation": {"source": "a calculated one from the Open Quantum Materials Database", "space_group": "P-1", "cell": {"a": 5.88, "b": 6.177, "c": 7.298, "alpha": 108.56, "beta": 96.62, "gamma": 108.06}, "sites": [["K", "2i", 0.3534, 0.704, 0.2417], ["Ag", "1a", 0, 0, 0], ["Cr", "2i", 0.3073, 0.6478, 0.7562], ["O", "2i", 0.0691, 0.9743, 0.2858], ["O", "2i", 0.0816, 0.6729, 0.8762], ["O", "2i", 0.2293, 0.3508, 0.6103], ["O", "2i", 0.3503, 0.8209, 0.6257], ["O", "2i", 0.4384, 0.273, 0.0765], ["H", "2i", 0.0714, 0.1462, 0.6883], ["H", "2i", 0.1225, 0.1382, 0.4006]]}}, "values": {"formation_energy_eV_per_atom": -1.522, "energy_above_hull_meV_per_atom": 9, "cohesive_energy_eV_per_atom": 4.12, "band_gap_eV": 0.95, "gap_is_direct": false, "least_direct_gap_eV": 0.98, "density_g_per_cm3": 3.09, "volume_Å3_per_atom": 12.85, "magnetic_order": "antiferromagnetic", "kind_of_order_is_decided_in_this_method": true, "net_moment_μB_per_formula_unit": 0.0, "dimensions_of_bonding": 3, "is_polar": false, "nearest_neighbours_Å": {"O–H": 0.99, "Cr–O": 1.61, "Ag–O": 2.12, "K–O": 2.74}, "neighbours": {"K": "8 O at 2.74 to 2.98 Å", "Ag": "6 O (2 at 2.12, 2 at 2.17 and 2 at 2.60 Å) [AgO₆ octahedron, uneven bonds, angles 85 to 95°]", "Cr": "4 O at 1.61 to 1.68 Å [CrO₄ tetrahedron]", "O1": "2 H at 0.99 Å (107° apart), 1 Ag at 2.17 Å and 1 K at 2.74 Å", "O2": "1 Cr at 1.68 Å, 1 Ag at 2.12 Å (Cr–O–Ag 128°) and 2 K at 2.80 and 2.98 Å", "O3": "1 Cr at 1.66 Å and 1 K at 2.80 Å", "O4": "1 Cr at 1.61 Å and 2 K at 2.75 Å", "O5": "1 Cr at 1.63 Å, 1 Ag at 2.60 Å and 2 K at 2.81 and 2.82 Å", "H1 and H2": "1 O at 0.99 Å, facing 1 O at 1.69 Å (O–H···O 164 to 166°)"}, "shortest_distances_of_other_pairs_Å": {"Ag–Cr": 3.43, "K–Cr": 3.44, "K–Ag": 3.88}, "lowest_mixture_of_other_formulas": [{"formula": "H2O", "space_group": "Cmc2_1", "share_of_atoms": 0.316, "formation_energy_eV_per_atom": -1.045, "structure_is_from": "the Materials Project"}, {"formula": "K2Cr2O7", "space_group": "C2/c", "share_of_atoms": 0.289, "formation_energy_eV_per_atom": -2.031, "structure_is_from": "the Materials Project"}, {"formula": "K3AgCr2O8", "space_group": "P-3m1", "share_of_atoms": 0.246, "formation_energy_eV_per_atom": -1.907, "structure_is_from": "Alexandria"}, {"formula": "Ag2CrO4", "space_group": "Pnma", "share_of_atoms": 0.123, "formation_energy_eV_per_atom": -1.17, "structure_is_from": "the Materials Project"}, {"formula": "O2", "space_group": "C2/m", "share_of_atoms": 0.026, "formation_energy_eV_per_atom": -0.028, "structure_is_from": "the Materials Project"}], "energy_above_that_mixture_meV_per_atom": 9}, "notes_on_the_results": {"notes": ["DFT reaches this structure both by itself and after a learned potential has taken the relaxation's first steps. No distortion of lower symmetry was looked for, except any that an order of spins or orbitals brings, so the crystal may be unstable against one.", "Through its 6 O, Ag shares corners with 4 Cr. Through its 4 O, Cr shares corners with 2 Ag. That count leaves out K.", "The formation energy is relative to bcc K, fcc Ag, antiferromagnetic bcc Cr, O₂ molecules and H₂ molecules.", "Without a U, the gap in r²SCAN of a compound with moments on an open d shell can be several times too narrow."]}, "run_times": {"relaxation_and_ground_state": ["The learned potential PET-OMat, first guess at the structure, which DFT may not use (19 atoms): 10 s on 4 vCPUs (Intel Xeon).", "r²SCAN single point, 18 runs (spin-polarised): from 9 s (19 atoms, 48 k-points, light settings) to 40 s (19 atoms, 168 k-points) on 16 vCPUs, summing to 5.4 min.", "r²SCAN single point (19 atoms, 48 k-points, light settings): 13 s on 4 vCPUs (Intel Xeon).", "r²SCAN relaxation, 2 runs (19 atoms, spin-polarised): 39 s (48 k-points, 6 steps) and 44 s (80 k-points, 8 steps) on 16 vCPUs (Intel Xeon).", "r²SCAN single point with band energies, 2 runs (38 atoms, 84 k-points, spin-polarised): 73 s (bands at 68 k-points) and 2.4 min (bands at 176 k-points) on 16 vCPUs (Intel Xeon).", "Together these used 2.8 vCPU-hours."]}}